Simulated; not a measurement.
{"formula": "Lu2TiO5", "space_group": "Pnma", "property": "electronic permittivity and Born charges", "method": {"name": "HSE06 perturbation theory, with the ions held, on the structure from r²SCAN", "program": "dft", "known_error": "In our tests of HSE06 on 19 crystals without moments, the electronic permittivity was typically 2% from the measured one, and at worst 35% too low."}, "notes": ["The indices and the reflectance, at normal incidence, hold well below the gap and above the vibrations, and the polarisability is by Clausius and Mossotti's relation. A single permittivity is a mean over directions, and the single index and the reflectance follow from the mean electronic permittivity. The principal indices are listed lowest first, and the birefringence is their spread.", "Tensors have x along a and y in the plane of a and b, and a Born tensor is that of the atom at its site's listed position, with a row for each direction of the field. An element's sites are numbered in the structure's order.", "The structure's stability wasn't tested in HSE06.", "The remaining notes are on the crystal's structure and ground state.", "In a wide-gap oxide of Ti, V, Nb, Ta, Mo or W, the gap in r²SCAN is typically 0 to 15% below the measured edge of absorption, by our tests."], "caution": "Some of these results are doubtful; see the notes after them.", "values": {"electronic_permittivity": 4.31, "refractive_index": 2.08, "principal_refractive_indices": [2.032, 2.052, 2.143], "birefringence": 0.111, "reflectance_below_the_gap": 0.122, "electronic_polarisability_Å3_per_formula_unit": 12.3, "electronic_permittivity_tensor": [[4.21, 0, 0], [0, 4.59, 0], [0, 0, 4.13]], "born_charges_e": [{"site": "Lu1", "mean": 3.79, "tensor": [[3.84, 0, 0.15], [0, 3.93, 0], [0.14, 0, 3.59]]}, {"site": "Lu2", "mean": 3.89, "tensor": [[3.61, 0, -0.18], [0, 3.92, 0], [-0.46, 0, 4.15]]}, {"site": "Ti", "mean": 5.55, "tensor": [[5.29, 0, 0.07], [0, 6.67, 0], [0.13, 0, 4.68]]}, {"site": "O1", "mean": -2.46, "tensor": [[-2.48, 0, 0.97], [0, -1.85, 0], [0.94, 0, -3.05]]}, {"site": "O2", "mean": -2.57, "tensor": [[-2.92, 0, -0.46], [0, -2.25, 0], [-0.73, 0, -2.52]]}, {"site": "O3", "mean": -2.62, "tensor": [[-2.95, 0, 0.73], [0, -2.43, 0], [0.61, 0, -2.48]]}, {"site": "O4", "mean": -3.01, "tensor": [[-1.59, 0, -0.35], [0, -5.66, 0], [-0.37, 0, -1.8]]}, {"site": "O5", "mean": -2.57, "tensor": [[-2.81, 0, -0.26], [0, -2.32, 0], [0.08, 0, -2.57]]}]}, "structure": {"cell": {"a": 7.251, "b": 3.573, "c": 15.155}, "sites": [["Lu", "4c", 0.0883, 0.25, 0.0895], ["Lu", "4c", 0.1444, 0.25, 0.7342], ["Ti", "4c", 0.1236, 0.25, 0.426], ["O", "4c", 0.2808, 0.25, 0.3292], ["O", "4c", 0.3472, 0.25, 0.5019], ["O", "4c", 0.3919, 0.25, 0.1493], ["O", "4c", 0.4216, 0.25, 0.9537], ["O", "4c", 0.4146, 0.25, 0.679]], "relaxed_in": "r²SCAN", "starting_structure": "a calculated one from the Materials Project"}, "ground_state": {"method": "r²SCAN", "program": "dft", "energy_above_hull_meV_per_atom": 15, "magnetic_order": "none"}, "notes_on_the_results": {"notes": ["Those differ slightly, which adds to the error of any difference between the runs, and can by itself fail a check.", "The field's k-mesh was a little too coarse. So HSE06's response is corrected by two thirds of the change that r²SCAN shows from that mesh to a converged one, since HSE06's electronic permittivity changed by about that share in our tests. Uncorrected, the mean electronic permittivity is 4.28.", "The remaining notes are on the crystal's structure and ground state.", "The crystal lies 15 meV per atom above another structure of this formula, one from the Materials Project in space group Pnma too but with its atoms arranged differently."]}, "run_times": {"this_property": ["HSE06 single point (32 atoms, 8 k-points): 27 s on 16 vCPUs (AMD EPYC).", "HSE06 DFPT permittivity and Born charges with their ground state (32 atoms, 8 k-points): 22 min on 16 vCPUs (AMD EPYC).", "r²SCAN DFPT permittivity and Born charges with their ground state (32 atoms, 8 k-points): 2.2 min on 16 vCPUs (AMD EPYC).", "r²SCAN DFPT permittivity and Born charges with their ground state (32 atoms, 30 k-points, further k-points of its own for the field's response): 44 s on 16 vCPUs (AMD EPYC).", "Together these used 6.8 vCPU-hours."]}}